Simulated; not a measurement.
{"fragment": "cyclo[C(CH2CH3)(SiH)CHCHCHCH]", "formula": "SiC7H10", "face": "IrSi(011)", "about": "Part of a network of reactions for the thermal atomic layer deposition of IrSi on itself. The slab was cut from the crystal at rev-vdW-DF2's lattice (a = 5.556, b = 3.295, c = 6.265 Å), and is 7.4 Å thick, with its lowest 50% of atoms held and Si outermost. In rev-vdW-DF2 it had the lowest surface energy, by only 1 to 3%, of 38 endings of 9 low-index faces that aren't polar, each in its smallest cell, at chemical potentials midway between those of the film's equilibria with its two neighbouring solids. In rev-vdW-DF2's tests of this slab with Cl, CO and an adatom, a finer k-mesh than the energies' moved an energy of adsorption by up to 0.03 eV (1.6%), and more held layers by 0.07 eV (4.1%), where the percentages are of those energies' mean size.", "method": "Plane-wave PAW DFT. rev-vdW-DF2 made the structures and vibrations, from starts that learned potentials proposed, and r²SCAN+rVV10, optB88-vdW and RPBE are single points on those structures. optB88-vdW is close kin to rev-vdW-DF2, so their agreement shows little, and RPBE has no dispersion, so it binds large fragments too weakly. A star marks what is adsorbed. Each fragment is alone in its cell on a clean face, where a film that grows is crowded and rough. Energies are electronic, with no zero-point energy unless they say so. The slab is Ir48Si48, with its lowest 48 atoms held, in a cell of 1.57 nm² by 27.5 Å, with a dipole correction. Its k-mesh is 2×2 shifted for structures and 2×2 shifted for energies, which are extrapolated from a Gaussian smearing of 0.2 eV. Each energy had a search for lower electronic states. rev-vdW-DF2's also tested for a magnet, and the other methods have spin only where it found one. Free molecules and solids were relaxed in rev-vdW-DF2 too, in cells and meshes of their own, and each method has one cutoff for them and the slab. Atoms count as bonded within 1.22 times the sum of their covalent radii plus 0.1 Å, and hollows of different stacking aren't told apart. Wavenumbers are with the slab held still, so by the reduced mass the stretch of a bond to one of its atoms is too low, by up to about half where that atom is much the lighter.", "search": "The learned potential PET-MAD relaxed 112 starts, which were made by docking it at random sites. It then tried 96 changes to the lowest. Another learned potential relaxed 144 more starts. DFT relaxed 5 of the proposed structures.", "known_errors": ["Against 9 binding energies of H, O and small molecules on Ru, Rh and Ir, derived from measurements, the mean absolute error was 0.33 eV (29% of the mean size) in rev-vdW-DF2, 0.49 (43%) in r²SCAN+rVV10, 0.33 (29%) in optB88-vdW and 0.29 (25%) in RPBE. In rev-vdW-DF2, all of them were too strong. RPBE's error is mostly that of NH₃ and two alkanes, which it binds too weakly or not at all. In rev-vdW-DF2, 7 differences between them of over 0.2 eV (0.61 on average) were 25% off, and 100% had the right sign. So rev-vdW-DF2 missed our pass mark (0.2 eV and 25%, with differences under 50% off and 85% right in sign). Trends between faces are barely tested. No measured case had a halogen, a precursor or a large ligand, or was on Mo or a compound.", "A random 75 early fragments were searched again, about three times as hard and from another seed. In rev-vdW-DF2 that found a state over 0.1 eV lower (3% of a mean formation energy) in 6 of them, by at most 0.8 eV. The larger ones among them had had about 50 to 65 starts on PET-MAD, where later ones have 112."], "first_starts_that_became_something_else_on_PET-MAD": {"[CH3][CH2][C]12[CH][CH][CH][CH]1[SiH]2*": 20, "cyclo[C(CH2CH3)(Si)CHCHCHCH]* + H*": 3, "cyclo[C(CH2CH3)CH(SiH)CHCHCH]*": 2, "[CH3][CH2][C]12[CH]3[CH][CH][CH]1[SiH]32*": 2, "others": 5}, "formation_energy_eV": {"reaction": "7 CH4(g) + SiH4(g) → cyclo[C(CH2CH3)(SiH)CHCHCHCH]* + 11 H2(g)", "rev-vdW-DF2": 4.65, "r²SCAN+rVV10": 5.22, "optB88-vdW": 4.87, "RPBE": 7.28, "range": "2.63 eV, 48% of their mean size (0.57 eV without RPBE)", "signs": "agree"}, "in_rev-vdW-DF2": {"bonded": "Si to 2 Ir; C to 1 Si (×2); C to 1 Ir", "bonds_to_the_slab_Å": {"Si9–Ir(s)": [2.35, 2.48], "C11–Si(s)": [1.94], "C13–Ir(s)": [2.45], "C17–Si(s)": [1.93]}, "own_bonds_Å": {"C1–C5": 1.53, "C5–C8": 1.54, "C8–Si9": 1.95, "Si9–H10": 1.52, "C8–C11": 1.59, "C11–C13": 1.51, "C13–C15": 1.39, "C8–C17": 1.55, "C15–C17": 1.5}, "bader_charge_e": -0.47, "bader_charges_e": {"C1": 0.02, "C5": 0.06, "C8": -0.56, "Si9": 1.87, "C11": -0.6, "C13": -0.09, "C15": -0.09, "C17": -0.59}, "work_function_eV": {"clean": 4.95, "with_it": 4.4}, "d_band_centre_of_the_bonded_atoms_when_clean_eV": -2.12, "largest_move_of_a_slab_atom_Å": 0.25, "poses_and_their_eV_above_it_on_the_structures_mesh": [["Si to 2 Ir; C to 1 Si (×2); C to 1 Ir", 0.0], ["Si to 2 Ir; C to 1 Si (×2); C to 1 Ir", 0.04], ["Si to 2 Ir; C to 1 Si; C to 1 Ir (×3)", 0.15], ["Si to 2 Ir; C to 1 Si; C to 1 Ir", 0.42]], "structure_Å": "C1 0.00 0.00 4.19; H2 -0.59 0.73 3.61; H3 -0.44 -0.99 4.02; H4 -0.14 0.24 5.26; C5 1.48 0.05 3.80; H6 2.06 -0.65 4.43; H7 1.87 1.06 4.00; C8 1.73 -0.29 2.32; Si9 0.80 0.93 1.11; H10 1.28 2.29 1.60; C11 3.26 -0.07 1.96; H12 3.79 0.51 2.73; C13 3.81 -1.47 1.76; H14 4.87 -1.69 1.82; C15 2.81 -2.42 1.87; H16 2.98 -3.50 1.92; C17 1.45 -1.78 1.99; H18 0.77 -2.28 2.69; Ir(s) 1.36 0.11 -1.02; Ir(s) -1.18 1.18 -0.36; Si(s) 3.58 0.52 0.14; Ir(s) 3.39 -1.87 -0.63; Si(s) 1.06 -2.08 0.13"}, "run_times": ["a search for a fragment's poses with the learned potential PET-MAD (114 atoms): 1,310 s on 16 vCPUs (Intel Xeon).", "relaxations with a learned potential, and not DFT (114 atoms): 14 s on one shared H100.", "rev-vdW-DF2 relaxation of a slab, 6 runs (96 to 114 atoms): 55 to 526 s each on 16 vCPUs (AMD EPYC, Intel Xeon).", "rev-vdW-DF2 single point on a slab, with a search for lower electronic states, 3 runs (96 to 114 atoms): 26 to 316 s each on 16 vCPUs (AMD EPYC).", "r²SCAN+rVV10 single point on a slab, with a search for lower electronic states, 2 runs (96 to 114 atoms): 161 to 201 s each on 16 vCPUs (AMD EPYC).", "optB88-vdW single point on a slab, with a search for lower electronic states, 2 runs (96 to 114 atoms): 31 to 47 s each on 16 vCPUs (AMD EPYC).", "RPBE single point on a slab, with a search for lower electronic states, 2 runs (96 to 114 atoms): 26 to 43 s each on 16 vCPUs (AMD EPYC).", "rev-vdW-DF2 force constants of an adsorbate by finite differences in the DFT code, 3 runs (114 atoms): 863 to 1,855 s each on 16 vCPUs (AMD EPYC, Intel Xeon)."]}